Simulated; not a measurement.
{"formula": "CdRhNpO6", "space_group": "P-31c", "property": "magnetic ordering temperature, exchange couplings and magnons", "method": {"name": "r²SCAN fit to collinear orders' energies, with a classical Monte Carlo", "program": "The DFT code and UppASD 6.0.2", "known_error": "On insulators in our tests, it came within a quarter of the measured ordering temperature for 8 of 17, and was mostly too high."}, "notes": ["These values belong to the calculated collinear order, which may well not be the real one, and another order would have others.", "The Curie–Weiss temperature is much rougher than an ordering temperature, and can have the wrong sign where couplings compete.", "With the same couplings, quantum spins S would have mean-field and Curie–Weiss temperatures (S + 1)/S times as large as these classical ones.", "The remaining notes are on the crystal's structure and ground state.", "A partly filled 5f shell has several states in r²SCAN, and a calculation can end in one that is up to 0.1 eV per atom above the lowest, with another gap and another ranking of the magnetic orders.", "The ground state's moments on neptunium are the spins alone, without the orbital moments that spin–orbit coupling brings. The real moments on neptunium, and their order, may be quite different, or they may vanish.", "r²SCAN puts the filled 5f levels of neptunium too high and the empty ones too low, so the real gap may be much wider than r²SCAN's, as it was by 1.5 to 2 eV in our tests of three dioxides.", "The magnetic orders were compared without spin–orbit coupling, which is strong on Rh, and can change which is lowest.", "r²SCAN can choose the wrong magnetic order, or give one to a crystal that really has none."], "caution": "Some of these results are doubtful; see the notes after them.", "values": {"neel_temperature_K": null}, "structure": {"cell": {"a": 5.285, "c": 9.726}, "sites": [["Cd", "2b", 0, 0, 0], ["Rh", "2c", "1/3", "2/3", 0.25], ["Np", "2d", "2/3", "1/3", 0.25], ["O", "12i", 0.0109, 0.3589, 0.1372]], "relaxed_in": "r²SCAN", "starting_structure": "a calculated one from the Alexandria database"}, "ground_state": {"method": "r²SCAN", "program": "dft", "energy_above_hull_meV_per_atom": 77, "magnetic_order": "antiferromagnetic"}, "notes_on_the_results": {"notes": ["Because of the f moments of Np, none of the figures below is given as a value.", "The couplings are from the energies of collinear orders, with the relaxed crystal held. 15 runs were made, in cells of up to 36 atoms, of which 1 is left out, for moments that changed their sizes or directions. The k-meshes have 54 to 75 points. The order's distortion, which is averaged out of the structure, is left out of these runs too. It lowers the calculated order, so the model can understate that order's stability and its ordering temperature.", "They are fitted to E = −Σ J e·e over pairs of unit vectors, so a positive J favours parallel spins. There are 8 couplings, out to 7.2 Å, which take in those of longer bonds. Of the couplings, 3 are too small to tell from none, and taken as none. The fit has no separate term for one bond within that reach, at 7.18 Å, so its coupling is either missing or taken in by others. The fit misses the energies by 0.70 meV per spin, where those energies span 20 meV per spin. With only 7 of the couplings it misses by 0.84, so the others may be standing in for something else, and the results are rough. The spins are Rh 1.0 and Np 1.0 μB, by the orders' net moments. Spin–orbit coupling is left out, and the functional describes the f moments of Np badly, so what follows may be far from the truth. One of the orders lies 19 meV per spin below the calculated order.", "The chief couplings in meV, each with the first atom's number of such neighbours and how their spins lie: Rh–Np +1.12 (3 at 3.05 Å, 67% opposed), +0.38 (6 at 7.18 Å, 33% opposed); Rh–Rh +7.73 (6 at 5.28 Å, 67% opposed), +1.28 (6 at 5.74 Å, 33% opposed); Np–Np −1.06 (6 at 5.28 Å, 67% opposed).", "All of one atom's couplings add up to: Rh −13.3, Np +1.76 meV. In such a sum each counts as positive where it favours this order. In the model, parallel spins lie 18 meV per spin below this order, with the structure held.", "Cooled in UppASD, the model ends in a spiral or canted state, 18 meV per spin below this order. In that state the Rh–Np pairs at 3.05 Å that are opposed in this order have a mean cosine of +0.59, and the Rh–Rh pairs at 5.28 Å that are opposed in this order have a mean cosine of +1.00.", "In a classical Monte Carlo (UppASD) the cooled state orders at 152 K, against 211 K in mean field. That state isn't the collinear order that was calculated. The Curie–Weiss temperature is +113 K for these classical spins.", "The remaining notes are on the crystal's structure and ground state.", "In its magnetic order, a distortion strains the crystal by up to 1.0% and shifts atoms by up to 0.05 Å, which is averaged out in the structure that is given.", "The ground state's band edges weren't searched for again with spin–orbit coupling, so its gap with that may be too wide."]}, "run_times": {"this_property": ["r²SCAN single point, 9 runs (36 atoms, 54 k-points, spin-polarised): 37 s to 3.2 min each on 16 vCPUs (Intel Xeon), summing to 12 min.", "r²SCAN single point, 6 runs (18 atoms, 75 k-points, spin-polarised): 21 to 59 s each on 4 vCPUs, summing to 4.0 min.", "UppASD, classical Heisenberg Monte Carlo temperature scan with the model's ground state (8 spins and 72 couplings per cell, supercells of some thousands of spins): 25 s on 16 vCPUs (Intel Xeon).", "Together these used 3.7 vCPU-hours."]}}